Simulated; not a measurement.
{"formula": "Lu5Y3O12", "space_group": "I2_12_12_1", "property": "spin–orbit splittings at the band edges", "method": {"name": "r²SCAN with spin–orbit coupling", "program": "dft", "known_error": "In our tests on 11 semiconductors with no atom heavier than tellurium, r²SCAN's split-off energies were typically 5% under the measured ones (in Carrier and Wei, arXiv:cond-mat/0403409), while its gaps are usually too narrow, and its spin splittings have had only one test against measurement (Sakano et al., arXiv:1205.3005)."}, "notes": ["The bands, and so the gap, were made self-consistent with spin–orbit coupling, with no atom moved.", "r²SCAN puts lutetium's filled 4f level too high, so it may form the valence top here or mix into it, where a real crystal's doesn't.", "Coordinates of k are in the reciprocal axes of the conventional cell.", "The remaining notes are on the crystal's structure and ground state.", "The gap in r²SCAN is typically 20 to 30% too narrow, by our tests."], "values": {"r²SCAN_gap_without_the_coupling_eV": 4.36, "r²SCAN_gap_with_the_coupling_eV": 4.2, "valence_top_at": "near k = (0, 0.08, 0)", "conduction_bottom_at": "Γ", "valence_spin_splitting_meV": 11, "valence_spin_splitting_coefficient_α_eV_Å": 0.11, "conduction_spin_splitting_meV": 0, "conduction_spin_splitting_coefficient_α_eV_Å": "under 0.05"}, "structure": {"cell": {"a": 10.451, "b": 10.452, "c": 10.448}, "sites": [["Lu", "4a", 0.2169, 0, 0.25], ["Lu", "4a", 0.7183, 0, 0.25], ["Lu", "4b", 0.25, 0.7181, 0], ["Lu", "4c", 0, 0.25, 0.2828], ["Lu", "4c", 0, 0.25, 0.7809], ["Y", "4b", 0.25, 0.2187, 0], ["Y", "8d", -0.0003, 0.4983, 0.501], ["O", "8d", 0.0966, 0.141, 0.1317], ["O", "8d", 0.1002, 0.3556, 0.6301], ["O", "8d", 0.1302, 0.0993, 0.8552], ["O", "8d", 0.1306, 0.4003, 0.357], ["O", "8d", 0.1412, 0.3717, 0.8986], ["O", "8d", 0.1436, 0.1307, 0.4006]], "relaxed_in": "r²SCAN", "starting_structure": "a guess, made by putting other elements into another crystal's structure, and relaxing or resizing it with learned potentials"}, "ground_state": {"method": "r²SCAN", "program": "dft", "energy_above_hull_meV_per_atom": 2, "magnetic_order": "none"}, "notes_on_the_results": {"notes": ["Without the coupling, neither edge is a threefold level that lies clear of the other bands, so no split-off energy is given.", "Spins at the valence edge: the band's two branches lie 11 meV apart. The edge lies 0.050 Å⁻¹ from Γ, where time reversal makes them meet, and 2.6 meV higher than the band there. Near Γ they part by 2αk, with a linear coefficient α of 0.11 eV Å along [0 1 0] and 0.06 across it. The spins point towards the point or away from it, in a radial pattern, one way where k lies along [0 1 0] and the other way where it lies across that. Their component along any one axis makes up at most 90% of their squared length, with each direction of k weighted by its splitting squared. But the spin–orbit field that splits the branches keeps less to one axis than the spins do, since they follow it more fully along some axes than along others. The field's share, which is the largest α² over the sum of α² along α's three principal axes, is 59%, and counts as the overall share. Rashba's pattern makes up 0% of the spins' squared length, with the same weights.", "Spins at the conduction edge: the band's two branches lie within 1 meV of each other. Near Γ they have no splitting that is linear in k, or one with a coefficient under 0.05 eV Å."]}, "run_times": {"this_property": ["r²SCAN+SOC single point with band energies (40 atoms, 3×3×3 k-mesh, with a search for the band edges over many further k-points): 4.0 min on 16 vCPUs (AMD EPYC)."]}}